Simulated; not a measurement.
{"formula": "NdTaO4", "space_group": "P2_1/c", "property": "elastic stiffness", "method": {"name": "r²SCAN, from the stresses under strains of about 1% with the atoms relaxed, at 0 K", "program": "our DFT code", "known_error": "In our tests of r²SCAN on semiconductors and insulators without moments, the bulk modulus was typically 6% from the measured one (167 crystals), and the shear modulus 4%, mostly too high (57)."}, "notes": ["The constants are the independent ones, in Voigt's notation, with x along a and y in the plane of a and b.", "The first three moduli are a polycrystal's, as Hill's means of Reuss's and Voigt's bounds, and they give the sound speeds and the Debye temperature. The hydrostatic bulk modulus is a single crystal's, in the limit of zero pressure. The minimum conductivity is Cahill's estimate of what vibrations alone would carry in the same solid fully disordered, at high temperature, and isn't the crystal's.", "An elastically stable crystal can still have unstable vibrations.", "With 4f held in the core, any softening from those electrons' order or their response to a strain is left out. In our tests on 19 such crystals of trivalent lanthanides, eight of them elements, the bulk modulus was typically 4% from the measured one.", "The values leave out spin–orbit coupling.", "The remaining notes are on the crystal's structure and ground state.", "A real form can lie above another if it is made at high pressure or temperature. DFT can also misrank two forms, as r²SCAN puts rutile above anatase, and hcp Co above bcc.", "Nd is calculated as trivalent, with its 4f electrons held in the core, so their moment and levels are left out. Its PAW file is pslibrary's, regenerated with an added f projector that was set by agreement with VASP.", "The gap in r²SCAN is usually too narrow, but the 4f levels that are left out, above all Pr's and Tb's, can really lie inside a wide gap, and make the real one narrower still.", "The ground state's values with spin–orbit coupling are our DFT code's without it, plus the changes that VASP finds in r²SCAN, since our DFT code can't add it with our PAW files that hold 4f electrons in the core."], "caution": "Some of these results are doubtful; see the notes after them.", "structure": {"cell": {"a": 7.615, "b": 5.489, "c": 7.721, "beta": 99.99}, "sites": [["Nd", "4e", 0.152, 0.223, 0.3987], ["Ta", "4e", 0.3346, 0.7316, 0.1932], ["O", "4e", 0.1166, 0.5145, 0.1698], ["O", "4e", 0.1691, 0.5092, 0.6298], ["O", "4e", 0.3333, 0.6502, 0.9438], ["O", "4e", 0.4412, 0.0914, 0.7984]], "relaxed_in": "r²SCAN", "starting_structure": "a calculated one from the Materials Project"}, "values": {"bulk_modulus_GPa": 153, "shear_modulus_GPa": 50.2, "young_modulus_GPa": 136, "poisson_ratio": 0.35, "elastically_stable": true, "elastic_constants_GPa": {"C11": 204, "C12": 91.6, "C13": 88.5, "C22": 298, "C23": 131, "C33": 293, "C44": 116, "C55": 59.3, "C66": 9.3, "C15": 8.0, "C25": 16.3, "C35": -12.1, "C46": -2.0}, "density_g_per_cm3": 8.13, "hydrostatic_bulk_modulus_GPa": 149, "bulk_modulus_bounds_GPa": [149, 158], "shear_modulus_bounds_GPa": [31.1, 69.4], "universal_anisotropy_index": 6.2, "bulk_over_shear_modulus": 3.05, "young_moduli_along_x_y_z_GPa": [166, 219, 216], "linear_compressibilities_along_x_y_z_per_TPa": [3.5, 1.6, 1.62], "longitudinal_sound_speed_km_per_s": 5.2, "transverse_sound_speed_km_per_s": 2.49, "mean_sound_speed_km_per_s": 2.79, "debye_temperature_K": 352, "minimum_lattice_thermal_conductivity_W_per_m_K": 1.0}, "ground_state": {"method": "r²SCAN", "program": "our DFT code", "energy_above_hull_meV_per_atom": 17, "magnetic_order_without_4f_moments": "none"}, "notes_on_the_results": {"notes": ["The crystal is so anisotropic that its polycrystal's shear modulus, and what follows from that, is only a rough guide.", "The remaining notes are on the crystal's structure and ground state.", "The crystal lies 17 meV per atom above another structure of this formula, one from the Materials Project in space group P2/c."]}, "run_times": {"this_property": ["Our DFT code, r²SCAN relaxation in a fixed cell for the elastic constants, 9 runs (24 atoms, 54 k-points): from 12 s (6 steps) to 68 s (7 steps) on 16 vCPUs, summing to 5.2 min."]}}